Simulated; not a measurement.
{"formula": "Tl2LaYSe4", "space_group": "P2/m", "property": "Bader charges", "method": {"name": "r²SCAN+rVV10, with Bader's analysis of the density", "program": "our DFT code", "known_error": "In our tests on over 100 crystals, our DFT code's and VASP's mean charges of an element differed by 0.01 e in the median, and by about 0.3 e at most, in perchlorates, where our DFT code's match a calculation with all the electrons."}, "notes": ["A Bader charge is not an oxidation state: in a salt it's usually smaller, and in an alloy it also counts how the atoms share the space.", "Our own script averages the atoms' charges, and gives any maximum of the density on a bond between two like atoms of a non-metal or metalloid to those atoms.", "The values leave out spin–orbit coupling.", "The remaining notes are on the crystal's structure and ground state.", "The gap in r²SCAN+rVV10 is typically 20 to 30% too narrow, by our tests."], "values": {"mean_charges_e": {"Tl": 0.57, "La": 1.82, "Y": 1.96, "Se": -1.23}, "mean_basin_volumes_Å3": {"Tl": 31.4, "La": 21.9, "Y": 15.6, "Se": 35.2}}, "structure": {"cell": {"a": 7.391, "b": 4.261, "c": 8.036, "beta": 107.77}, "sites": [["Tl", "1a", 0, 0, 0], ["Tl", "1e", 0.5, 0.5, 0], ["La", "1f", 0, 0.5, 0.5], ["Y", "1g", 0.5, 0, 0.5], ["Se", "2m", 0.249, 0, 0.7128], ["Se", "2n", 0.2745, 0.5, 0.2918]], "relaxed_in": "r²SCAN+rVV10", "starting_structure": "a calculated one from the Alexandria database"}, "ground_state": {"method": "r²SCAN+rVV10", "program": "our DFT code", "energy_above_hull_meV_per_atom": 9, "magnetic_order": "none"}, "run_times": {"this_property": ["Our DFT code, r²SCAN+rVV10 single point with Bader charges (8 atoms, 168 k-points): 44 s on 4 vCPUs (Intel Xeon)."]}}